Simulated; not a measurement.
{"formula": "InAsS3", "space_group": "Cmc2_1", "property": "spontaneous polarisation and its reversal", "method": {"name": "r²SCAN+rVV10, by the Berry phase along a path from a relaxed non-polar structure, at 0 K", "program": "The DFT code, with our own scripts for that structure, the path, the branch and the barrier", "known_error": "The error of these figures isn't known, since our tests against measurement counted no such run."}, "notes": ["Of four far references that were found, DFT was given only the two that a learned potential, PET-OMat, chose after relaxing each itself. No value here is the potential's.", "References were sought only in the crystal's primitive cell. An antipolar order that needs a larger cell wasn't tried, and could lie far lower, even below the crystal.", "The search can miss a real ferroelectric, as in our tests it did NaNO₂, which reverses by turning its groups.", "The remaining notes are on the crystal's structure and ground state.", "The gap in r²SCAN+rVV10 is typically 20 to 30% too narrow, by our tests."], "caution": "Some of these results are doubtful; see the notes after them.", "structure": {"cell": {"a": 3.692, "b": 18.704, "c": 6.313}, "sites": [["In", "4a", 0, 0.164, 0], ["As", "4a", 0, 0.3546, 0.001], ["S", "4a", 0, 0.0803, 0.3419], ["S", "4a", 0, 0.2505, 0.6501], ["S", "4a", 0, 0.4137, 0.3225]], "relaxed_in": "r²SCAN+rVV10", "starting_structure": "a calculated one from the Alexandria database"}, "values": {"spontaneous_polarisation_μC_per_cm2": null, "switching_barrier_upper_bound_meV_per_atom": null, "polar_well_depth_upper_bound_meV_per_atom": null, "ideal_switching_field_upper_bound_MV_per_cm": null}, "ground_state": {"method": "r²SCAN+rVV10", "program": "dft", "energy_above_hull_meV_per_atom": 40, "magnetic_order": "none"}, "notes_on_the_results": {"notes": ["Those differ slightly, which adds to the error of any difference between the runs, and can by itself fail a check.", "This run failed a check, so its figures are only in these notes, as calculated, and aren't given as values. The route that was found is so long and so high that it says little of the crystal's own polarisation.", "The polarisation came out as 52.1 μC/cm², along −c. The polarisation is the change from the reference, a non-polar structure halfway to the reversed crystal, on the one branch that the Berry phase follows over 11 points of a path from there to the crystal, which are interpolated and not relaxed. It is the charge that this route carries, and one that moves other atoms, or turns whole molecules, can give another size or the opposite sign.", "Relaxed with its symmetry held, the reference has space group C2/c, and came out 155 meV per atom above the crystal.", "With its own axes and origin, it has a = 4.012 Å, b = 19.89 Å, c = 6.592 Å and beta = 100.77°, with In at 4e (0, 0.1604, 0.25), As at 4e (0, 0.3549, 0.25), S at 4e (0, 0.7313, 0.25) and S at 8f (0.2364, 0.0752, 0.5257).", "From the reference to the crystal, the crystal's sites move along the polarisation by In +0.66, As +0.66, S1 +0.24, S2 −0.29 and S3 +0.04 Å, measured from the mean of the S atoms. The largest shift in any direction is 0.91 Å, of In.", "Barrier to reversal: 155 meV per atom, since the reference is the top of the path. Another route could be easier.", "Ideal switching field: 39.2 MV/cm, from the path's steepest slope of the energy against the polarisation, with the whole crystal turning over at once. Real crystals switch at far lower fields, by moving the walls between domains, if they don't break down first.", "The path has a gap at every point that was calculated, and the reference's is 0.83 eV.", "Another reference, in space group C2/m, lies 15.5 meV per atom above the crystal, so the polar well is at most that deep. It gives no polarisation, since it has no gap, or one under 0.15 eV, in r²SCAN+rVV10 (whose gaps are usually too narrow).", "The search found only far references, which take a large shear, or a shift of over 1.2 Å for some atom or 0.56 Å as a root mean square. A real crystal may well not switch by so long a route."]}, "run_times": {"this_property": ["The learned potential PET-OMat, screening of polarisation-switching paths (10 atoms, 4 paths): 17 s on 4 vCPUs (AMD EPYC).", "r²SCAN+rVV10 relaxation, 6 runs (10 atoms): from 8 s (162 k-points, 2 steps) to 20 s (48 k-points, 15 steps) on 16 vCPUs (AMD EPYC), summing to 77 s.", "r²SCAN+rVV10 single point with band energies, 4 runs (10 atoms): from 6 s (135 k-points, bands at 43 k-points) to 10 s (108 k-points, bands at 197 k-points) on 16 vCPUs (AMD EPYC), summing to 33 s.", "r²SCAN+rVV10 single point with band energies, 3 runs (10 atoms, bands at 15 k-points): from 14 s (135 k-points) to 17 s (108 k-points) on 4 vCPUs (AMD EPYC), summing to 47 s.", "r²SCAN+rVV10 single point with Berry-phase polarisation, 14 runs (10 atoms, 405 k-points): 9 to 21 s each on 16 vCPUs (AMD EPYC), summing to 3.6 min.", "r²SCAN+rVV10 single point with Berry-phase polarisation (10 atoms, 405 k-points): 55 s on 16 vCPUs (AMD EPYC).", "r²SCAN+rVV10 single point with Berry-phase polarisation, stopped by an error, 2 runs (10 atoms, 405 k-points): 32 s each on 16 vCPUs (AMD EPYC).", "Together these used 2.1 vCPU-hours."]}}